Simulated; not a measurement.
{"formula": "YVO3", "space_group": "P6_3cm", "property": "magnetic ordering temperature, exchange couplings and magnons", "method": {"name": "r²SCAN+U (U = 1 eV on V) fit to collinear orders' energies, with a classical Monte Carlo", "program": "The DFT code and UppASD 6.0.2", "known_error": "On oxides and fluorides with a U it was mostly too low, and came within a quarter of the measured ordering temperature for 7 of 9 in our first test but only 1 of 11 in a second, where it gave 0.1 to 2 times the measured one, and it was far too high for a ferromagnetic iodide."}, "notes": ["These values belong to the calculated collinear order, which may well not be the real one, and another order would have others.", "The couplings are from the energies of collinear orders, with the relaxed crystal held. 12 runs were made, in cells of up to 60 atoms. The k-meshes have 16 to 32 points. The order's distortion, which is averaged out of the structure, is left out of these runs too. It lowers the calculated order, so the model can understate that order's stability and its ordering temperature.", "The model leaves out anisotropy, which can hold a collinear order against a small gain.", "The Curie–Weiss temperature is much rougher than an ordering temperature, and can have the wrong sign where couplings compete.", "A coupling's neighbours are the number of such pairs that an atom of its first site has, on average.", "With the same couplings, quantum spins S would have mean-field and Curie–Weiss temperatures (S + 1)/S times as large as these classical ones.", "With a U the couplings and magnons may still be too strong. Classical spins order too low, which can hide that in the temperature.", "The remaining notes are on the crystal's structure and ground state.", "In our tests on oxides, the gap in r²SCAN with a U missed measured ones by 0.5 eV on average, and was about as often too wide as too narrow.", "r²SCAN+U can choose the wrong magnetic order, or give one to a crystal that really has none."], "caution": "Some of these results are doubtful; see the notes after them.", "structure": {"cell": {"a": 6.054, "c": 11.922}, "sites": [["Y", "2a", 0, 0, 0], ["Y", "4b", "1/3", "2/3", 0.0455], ["V", "6c", 0.3353, 0, 0.2768], ["O", "2a", 0, 0, 0.2927], ["O", "4b", "1/3", "2/3", 0.2497], ["O", "6c", 0.3048, 0, 0.1071], ["O", "6c", 0.3624, 0, 0.4343]], "relaxed_in": "r²SCAN+U (U = 1 eV on V)", "starting_structure": "a calculated one from the Alexandria database"}, "values": {"neel_temperature_K": null, "mean_field_temperature_K": null, "curie_weiss_temperature_K": -32, "model_keeps_the_order": false, "magnon_bandwidth_meV": null, "mean_spins_with_what_they_induce_μB": {"V": 2.0}, "chief_couplings": [{"pair": "V–V", "distance_Å": 3.48, "neighbours": 4, "spins": "67% opposed", "J_meV": -0.81}, {"pair": "V–V", "distance_Å": 3.52, "neighbours": 2, "spins": "67% opposed", "J_meV": -3.31}, {"pair": "V–V", "distance_Å": 6.05, "neighbours": 6, "spins": "parallel", "J_meV": 0.42}, {"pair": "V–V", "distance_Å": 6.3, "neighbours": 4, "spins": "67% opposed", "J_meV": -0.03}, {"pair": "V–V", "distance_Å": 6.97, "neighbours": 2, "spins": "67% opposed", "J_meV": -0.42}]}, "ground_state": {"method": "r²SCAN+U", "program": "dft", "energy_above_hull_meV_per_atom": 112, "magnetic_order": "antiferromagnetic", "kind_of_order_is_decided_in_this_method": false}, "notes_on_the_results": {"notes": ["They are fitted to E = −Σ J e·e over pairs of unit vectors, so a positive J favours parallel spins. There are 7 couplings, out to 7.0 Å, which take in those of longer bonds. Of the couplings, 1 is too small to tell from none, and taken as none. The fit misses the energies by 0.03 meV per spin, where those energies span 7.2 meV per spin.", "All of one atom's couplings add up to: V +6.12 meV. In such a sum each counts as positive where it favours this order. In the model, parallel spins lie 7.2 meV per spin above this order, with the structure held.", "Cooled in UppASD, the model ends in a spiral or canted state, 0.90 meV per spin below this order. That gain is 22.7% of the cooled state's energy. In that state the V–V pairs at 3.52 Å that are parallel in this order have a mean cosine of −0.50, and the V–V pairs at 3.52 Å that are opposed in this order have a mean cosine of −0.50.", "In a classical Monte Carlo (UppASD) the cooled state orders at 14 K, against 31 K in mean field. Since that state isn't the collinear order that was calculated, neither of its temperatures is given as a value. In one direction its order has next to no stiffness, since its layers or chains are hardly coupled or since couplings cancel, and a lone layer or chain of such spins never quite orders. So the Monte Carlo's figure is only an estimate: the temperature at which the order spreads across the finite sample that was simulated, or across one of its layers. Whether and where the real crystal orders would depend on its anisotropy and on quantum fluctuations, which are left out.", "The remaining notes are on the crystal's structure and ground state.", "The crystal lies 112 meV per atom above another structure of this formula, a measured one (COD 1531189) in space group Pnma.", "The magnetic order is undecided, since the lowest states are too close to rank with confidence.", "The gap depends on the order: in r²SCAN+U and on the same k-points, another state, with a net moment of 0.7 μB per formula unit, has a gap that is 0.09 eV narrower.", "In its magnetic order, a distortion shifts atoms by up to 0.02 Å, which is averaged out in the structure that is given."]}, "run_times": {"this_property": ["r²SCAN+U single point, 12 runs (spin-polarised): from 30 s (30 atoms, 32 k-points) to 2.4 min (60 atoms, 16 k-points) on 16 vCPUs, summing to 13 min.", "UppASD, classical Heisenberg Monte Carlo temperature scan with the model's ground state (6 spins and 54 couplings per cell, supercells of some thousands of spins): 89 s on 16 vCPUs (AMD EPYC).", "Together these used 3.9 vCPU-hours."]}}